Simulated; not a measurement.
{"formula": "BaSrAmSbO6", "space_group": "P-1", "property": "magnetic ordering temperature, exchange couplings and magnons", "method": {"name": "r²SCAN fit to collinear orders' energies, with a classical Monte Carlo", "program": "The DFT code and UppASD 6.0.2", "known_error": "Our tests had too few crystals with such spins to give its error."}, "notes": ["The couplings are from the energies of collinear orders, with the relaxed crystal held. 22 runs were made, in cells of up to 40 atoms. The k-meshes have 32 to 64 points.", "The Curie–Weiss temperature is much rougher than an ordering temperature, and can have the wrong sign where couplings compete.", "With the same couplings, quantum spins S would have mean-field and Curie–Weiss temperatures (S + 1)/S times as large as these classical ones.", "An element's sites are numbered as they come in the structure.", "The remaining notes are on the crystal's structure and ground state.", "Nearly all the compounds of Am from which the hull is built are copies of like elements' compounds, so a missing competing phase is likelier than usual.", "A partly filled 5f shell has several states in r²SCAN, and a calculation can end in one that is up to 0.1 eV per atom above the lowest, with another gap and another ranking of the magnetic orders. In our tests against measurement, r²SCAN bound trivalent americium too weakly, by about 0.8 eV for each Am atom, and tetravalent by 0.4. So it can make americium divalent where it really isn't.", "The ground state's moments on americium are the spins alone, without the orbital moments that spin–orbit coupling brings. In trivalent americium, the usual kind, the orbital moment cancels the spin, so americium may really have no moment.", "r²SCAN puts the filled 5f levels of americium too high and the empty ones too low, so the real gap may be much wider than r²SCAN's, as it was by 1.5 to 2 eV in our tests of three dioxides.", "The ground state's two gaps alone don't show whether spin–orbit coupling has inverted the bands.", "With spin–orbit coupling a gap in r²SCAN is usually too narrow, unless the bands are inverted, so it needn't be nearer the real one than the gap without.", "r²SCAN can choose the wrong magnetic order, or give one to a crystal that really has none."], "values": {"curie_temperature_K": null}, "structure": {"cell": {"a": 6.017, "b": 5.99, "c": 8.449, "alpha": 90.36, "beta": 90.61, "gamma": 90.09}, "sites": [["Ba", "2i", 0.0041, 0.5163, 0.7489], ["Sr", "2i", 0.4924, 0.0269, 0.7526], ["Am", "1a", 0, 0, 0], ["Am", "1h", 0.5, 0.5, 0.5], ["Sb", "1b", 0, 0, 0.5], ["Sb", "1e", 0.5, 0.5, 0], ["O", "2i", 0.0801, -0.0001, 0.2696], ["O", "2i", 0.2137, 0.2507, 0.5377], ["O", "2i", 0.2419, 0.2931, 0.9749], ["O", "2i", 0.2502, 0.789, 0.5436], ["O", "2i", 0.305, 0.765, 0.9553], ["O", "2i", 0.4412, 0.5372, 0.2308]], "relaxed_in": "r²SCAN", "starting_structure": "a guess, made by putting other elements into another crystal's structure, with its cell estimated from like compounds, by learned potentials and a fit to DFT's volumes"}, "ground_state": {"method": "r²SCAN", "program": "dft", "energy_above_hull_meV_per_atom": 13, "magnetic_order": "ferromagnetic"}, "notes_on_the_results": {"notes": ["Because of the f moments of Am, none of the figures below is given as a value.", "They are fitted to E = −Σ J e·e over pairs of unit vectors, so a positive J favours parallel spins. There are 12 couplings, out to 8.5 Å, which take in those of longer bonds. Of the couplings, 1 is too small to tell from none, and taken as none. The fit has no separate term for 2 bonds within that reach, the shortest at 8.50 Å, so their couplings are either missing or taken in by others. The fit misses the energies by 0.02 meV per spin, where those energies span 9.1 meV per spin. The spins are Am1 6.0 and Am2 6.0 μB, by the orders' net moments. Spin–orbit coupling is left out, and the functional describes the f moments of Am badly, so what follows may be far from the truth.", "The chief couplings in meV, each with the first atom's number of such neighbours: Am1–Am2 +1.42 (2 at 5.95 Å), +0.92 (2 at 5.98 Å), +0.46 (2 at 6.00 Å), +1.10 (2 at 6.02 Å); Am1–Am1 +1.28 (2 at 5.99 Å), +0.38 (2 at 6.02 Å), −0.07 (2 at 8.48 Å); Am2–Am2 +1.56 (2 at 5.99 Å), +0.83 (2 at 6.02 Å), −0.06 (2 at 8.45 Å), −0.08 (2 at 8.48 Å).", "All of one atom's couplings add up to: Am1 +11.0, Am2 +12.3 meV.", "In the model this order is stable against every small turn, so no spiral, canting or other order lies lower.", "In a classical Monte Carlo (UppASD) it orders at 35 K, against 45 K in mean field. The Curie–Weiss temperature is +45 K for these classical spins.", "Magnons, by UppASD's linear spin-wave theory without anisotropy: their band is 6.2 meV wide, and the stiffness D of ħω = Dq² is 22 meV Å², the geometric mean of three principal values that run from 16 to 28. That is an exchange stiffness A of 0.35 pJ/m."]}, "run_times": {"this_property": ["r²SCAN single point, 22 runs (spin-polarised): from 97 s (20 atoms, 64 k-points) to 17 min (40 atoms, 36 k-points) on 16 vCPUs (Intel Xeon), summing to 98 min.", "UppASD, classical Heisenberg Monte Carlo temperature scan with the model's ground state and spin waves (2 spins and 15 couplings per cell, supercells of some thousands of spins): 15 s on 16 vCPUs (Intel Xeon).", "Together these used 26 vCPU-hours."]}}